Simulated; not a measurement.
{"formula": "MgGa2Al", "space_group": "P4/mmm", "property": "Bader charges", "method": {"name": "r²SCAN, with Bader's analysis of the density", "program": "our DFT code", "known_error": "In our tests on over 100 crystals, our DFT code's and VASP's mean charges of an element differed by 0.01 e in the median, and by about 0.3 e at most, in perchlorates, where our DFT code's match a calculation with all the electrons."}, "notes": ["A Bader charge is not an oxidation state: in a salt it's usually smaller, and in an alloy it also counts how the atoms share the space.", "Our own script averages the atoms' charges, and gives any maximum of the density on a bond between two like atoms of a non-metal or metalloid to those atoms.", "Electrons between the atoms, as in an electride, count as an atom's unless the density has a maximum there."], "values": {"mean_charges_e": {"Mg": 1.58, "Ga": -0.88, "Al": 0.19}, "mean_basin_volumes_Å3": {"Mg": 6.0, "Ga": 23.0, "Al": 17.7}}, "structure": {"cell": {"a": 4.187, "c": 3.98}, "sites": [["Mg", "1a", 0, 0, 0], ["Ga", "2e", 0, 0.5, 0.5], ["Al", "1c", 0.5, 0.5, 0]], "relaxed_in": "r²SCAN", "starting_structure": "a calculated one from the Alexandria database"}, "ground_state": {"method": "r²SCAN", "program": "our DFT code", "energy_above_hull_meV_per_atom": 87, "magnetic_order": "none"}, "notes_on_the_results": {"notes": ["The remaining notes are on the crystal's structure and ground state.", "Another structure of this formula, one from Alexandria in space group Pnma, lies 37 meV per atom below the crystal."]}, "run_times": {"this_property": ["Our DFT code, r²SCAN single point with Bader charges (4 atoms, 3,042 k-points): 17 s on 4 vCPUs (Intel Xeon)."]}}